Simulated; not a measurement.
{"formula": "Pb(OH)I", "space_group": "Pnma", "property": "point defect", "of": {"defect": "Pb vacancy"}, "method": {"name": "r²SCAN supercell at one k-point, searched from several starting structures in PBEsol, corrected for its size, and set against HSE06's band edges", "program": "VASP 6.6.1, with our DFT code for the band edges and the permittivity, and pydefect 0.10.1 for the correction", "known_error": "This sort of defect wasn't checked systematically, but donors' levels deeper than 0.1 eV were 0.4 eV from measured ones on average, and anion vacancies' 0.6 eV, and localised holes were up to 0.8 eV too deep; formation energies were 0.5 eV off for Schottky and Frenkel pairs, nearly all in halides, and a like calculation of neutral oxygen vacancies was 0.8 eV off."}, "notes": ["Charges from +2 to −4 were calculated, in a supercell of 64 atoms whose images lie 11.6 Å apart. There, at one mean-value k-point, away from Γ, VASP relaxed 28 defect structures with PBEsol, and then, with r²SCAN, the best at each charge that the defect held. A relaxation stops, often at its first step in the second functional, once it is predicted to gain under 4 meV more in the first or 8 meV in the second, and that gain is counted. One that runs out of steps may have up to 50 meV left. The size correction (after Kumagai and Oba) uses a static permittivity of 16 to 40 by axis.", "Only the nearest neighbours are listed, so longer bonds may be left out. In such a compound of Pb, HSE06's gap may be too wide as well as too narrow, and the levels' depths err with it. The edges' error also passes into the formation energies of charged states, and of those with a shallow or localised carrier.", "The remaining notes are on the crystal's structure and ground state.", "The gap in r²SCAN is typically 20 to 30% too narrow, by our tests.", "With spin–orbit coupling a gap in r²SCAN is usually too narrow, so it needn't be nearer the real one than the gap without."], "caution": "Some of these results are doubtful; see the notes after them.", "values": {"host_band_gap_eV": 3.68, "stable_charges": null, "transition_levels": [{"charges": "0/-1", "above_valence_band_eV": null, "below_conduction_band_eV": null}, {"charges": "-1/-2", "above_valence_band_eV": 0.83, "below_conduction_band_eV": 2.85, "kind": "hole localised at the defect"}], "formation_energy_with_fermi_level_at_valence_band_top_eV": {"+2": 2.14, "0": null, "-1": 3.86, "-2": 4.69}, "formation_energy_with_fermi_level_in_mid_gap_eV": 1.0, "growth_for_these_energies": {"chemical_potentials_from_elements_at_0_K_eV": {"Pb": -0.85}, "in_equilibrium_with": ["H₂ gas at 1000 K and 1 bar", "solid H₂O from the Materials Project", "solid Pb₃O₂(OH)I (structure by analogy)"]}, "opposite_growth": {"chemical_potentials_from_elements_at_0_K_eV": {"Pb": -0.45}, "in_equilibrium_with": ["I₂ gas at 1000 K and 1 bar", "solid Pb₃O₂I₂ from the Materials Project", "solid Pb₃O₂(OH)I (structure by analogy)"], "adds_to_formation_energy_eV": 0.4}, "unpaired_electrons": {"-1": 1, "-2": 0}, "capture_of_a_carrier": {"charge_before": -1, "captures": "electron", "zero_phonon_line_eV": 2.85, "relaxation_energy_eV": 1.01, "mean_phonon_energy_meV": 24, "huang_rhys_factor": 41.7, "classical_barrier_to_nonradiative_capture_eV": 0.83, "emission_peak_if_radiative_eV": 1.84, "emission_width_at_300_K_eV": 0.56}}, "structure": {"cell": {"a": 7.915, "b": 4.233, "c": 10.557}, "sites": [["Pb", "4c", 0.1803, 0.25, 0.0794], ["O", "4c", 0.3858, 0.25, 0.4656], ["H", "4c", 0.3146, 0.25, 0.3911], ["I", "4c", 0.4483, 0.25, 0.8189]], "relaxed_in": "r²SCAN", "starting_structure": "a measured one from the Crystallography Open Database"}, "ground_state": {"method": "r²SCAN", "program": "our DFT code", "energy_above_hull_meV_per_atom": 0, "magnetic_order": "none"}, "notes_on_the_results": {"notes": ["Aligned by the mean electrostatic potential, HSE06's valence-band top lies 0.34 eV below r²SCAN's, and its conduction-band bottom 0.11 eV above r²SCAN's, whose gap is 3.23 eV with the supercell's settings. These values leave out spin–orbit coupling, which narrows the ground state's gap by 0.61 eV. Unless it is said below, a deep level stays put while those edges move, so its depth changes by that edge's shift.", "At the level (−1/−2) the hole is localised on a pair of I that were 4.31 Å apart. Its energy is taken from the orbital that it empties, in the distorted cell with that orbital filled, since r²SCAN would spread it out, and moves with the valence-band top from r²SCAN to HSE06.", "At a charge of −2, its 3 nearest O (at first 2.38 to 2.49 Å away) move about 0.25 Å outwards. At a charge of +2, one O atom nearby moves 3.3 Å, and then has 1 H at 0.98 Å, and 6 atoms have between them formed 2 I–O bonds of 2.06 to 2.19 Å and 2 I–I bonds of 3.00 to 3.09 Å. At a charge of −1 the defect has the localised hole. It is shared by two I, which close from 4.31 to 3.38 Å and hold 45% of its orbital each.", "By these energies the crystal can't form from H₂, I₂ and O₂ at 1000 K and 1 bar (−0.71 eV for H, −1.06 eV for I and −1.10 eV for O), so the growth that needs the least of those gases is taken, whether or not it is the best.", "At a charge of −1 the defect can capture an electron from the conduction-band bottom, which frees 2.85 eV. The atoms then move, by 10.0 amu^½ Å in mass-weighted distance, and give 1.01 eV to phonons, so the emission peaks at 1.84 eV. Of that relaxation, 0.23 eV is the correction for the cell's size, mostly for the ions' polarisation beyond it. The motion and its forces are only those within the cell. By the forces that set off that motion, the phonons' mean energy is 24 meV, and so the Huang–Rhys factor is 42. That makes the band 0.37 eV wide at half its height in the cold, and 0.56 eV at 300 K. The two states' parabolas cross 0.83 eV up, which is the classical barrier to capture without light. Any error in HSE06's gap passes into these energies. Stiff modes rule the phonons' mean energy, so the Huang–Rhys factor is a lower bound. In our tests in GaN, this method's emission peaks were 0.15 to 0.9 eV too low.", "At a charge of +2, +1 and 0 at least one starting structure didn't settle, or rearranged the whole cell, and is left out. At the higher charges, the vacancy's holes can bond the anions around it in many ways. So further starting structures brought those anions together, or moved one towards the empty site. The most promising new structures, if any, were also relaxed in r²SCAN, and count where it finds them clearly lower. A still lower one isn't ruled out.", "These further numbers aren't settled. States at a charge of +1 and 0 aren't counted, since this method can't put a further, loosely held hole on the same footing as the trapped first one. If they are counted, then by r²SCAN's own states, at +2, +1, 0, −1 and −2, without the trapped one, (+2/−2) lies 0.64 eV above the valence-band top, the metastable (0/−1) lies 0.70 eV above the valence-band top and the metastable (+2/+1) lies 0.80 eV above the valence-band top. A carrier in a wide orbital is counted from its band edge there, and moves with it from r²SCAN to HSE06. The energy of so spread a hole depends on the cell. At its one k-point, the perfect crystal's highest filled level lies 0.12 eV below the valence-band top.", "By this method a hole also traps itself in the perfect crystal, by 0.36 eV, so no more than the rest of its depth binds it to the defect. Whether a charge more positive than 0 is stable isn't known, since that turns on an energy that this method can't give.", "These numbers aren't settled, and are only for information. The charges that came out stable are +2, −1 and −2. With the Fermi level at the valence-band top, the formation energy came out at 3.83 eV or less at a charge of 0. A bound isn't a run's energy, but that of the next charge with a weakly bound carrier added. Counted from the valence-band top, the runs put the level (+2/−1) at 0.57 eV.", "With the Fermi level less than 1.34 eV below the conduction-band bottom its energy is below zero, so it would form until it had pushed the Fermi level back."]}, "run_times": {"this_property": ["Our DFT code, r²SCAN single point, 2 runs (16 atoms): 9 s (36 k-points) and 16 s (120 k-points) on 4 vCPUs (AMD EPYC).", "Our DFT code, HSE06 single point with band energies (16 atoms, 20 k-points, bands at 7 k-points): 76 s on 16 vCPUs (Intel Xeon).", "Our DFT code, r²SCAN single point with band energies (16 atoms, 72 k-points, bands at 4 k-points): 9 s on 4 vCPUs (AMD EPYC).", "Our DFT code, r²SCAN DFPT Γ-point phonons, permittivity and Born charges with their ground state (16 atoms, 36 k-points, further k-points of its own for the field's response): 45 s on 16 vCPUs (AMD EPYC).", "Our DFT code, r²SCAN DFPT Γ-point phonons with their ground state (16 atoms, 120 k-points): 45 s on 16 vCPUs (AMD EPYC).", "pydefect, finite-size charge corrections, 42 runs: 1 to 7 s each on 4 vCPUs (AMD EPYC), summing to 2.0 min.", "Its runs, timed or not, include those on the perfect crystal, and any on an element, but not those behind its hull of competing phases."]}}